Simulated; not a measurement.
{"formula": "HfSnSi2O7", "space_group": "C2", "property": "point defect", "of": {"defect": "O vacancy", "site": ["O", "4c", 0.1373, 0.1926, 0.2632]}, "method": {"name": "r²SCAN supercell at one k-point, searched from several starting structures in PBEsol, corrected for its size, and set against HSE06's band edges", "program": "VASP 6.6.1, with our DFT code for the band edges and the permittivity, and pydefect 0.10.1 for the correction", "known_error": "Seven anion vacancies' levels were 0.6 eV from measured ones on average; formation energies were 0.5 eV off for Schottky and Frenkel pairs, nearly all in halides, and a like calculation of neutral oxygen vacancies was 0.8 eV off."}, "notes": ["The remaining notes are on the crystal's structure and ground state.", "The gap in r²SCAN is typically 20 to 30% too narrow, by our tests."], "caution": "Some of these results are doubtful; see the notes after them.", "structure": {"cell": {"a": 7.013, "b": 8.667, "c": 4.661, "beta": 100.49}, "sites": [["Hf", "2a", 0, 0, 0], ["Sn", "2a", 0, 0.3931, 0], ["Si", "4c", 0.2111, 0.6812, 0.428], ["O", "2b", 0, 0.6268, 0.5], ["O", "4c", 0.1373, 0.1926, 0.2632], ["O", "4c", 0.1808, 0.8404, 0.2381], ["O", "4c", 0.2081, 0.0447, 0.7575]], "relaxed_in": "r²SCAN", "starting_structure": "a calculated one from the Open Quantum Materials Database"}, "values": {"host_band_gap_eV": 4.16, "stable_charges": [2, 0, -1, -2], "transition_levels": [{"charges": "+2/0", "above_valence_band_eV": 1.91, "below_conduction_band_eV": 2.26}, {"charges": "0/-1", "above_valence_band_eV": 2.48, "below_conduction_band_eV": 1.68}, {"charges": "-1/-2", "above_valence_band_eV": 3.85, "below_conduction_band_eV": 0.31}], "formation_energy_with_fermi_level_at_valence_band_top_eV": {"+2": -0.91, "+1": 1.26, "0": 2.9, "-1": 5.38, "-2": 9.23}, "formation_energy_with_fermi_level_in_mid_gap_eV": 2.9, "growth_for_these_energies": {"favours_the_defect": "most", "chemical_potentials_from_elements_at_0_K_eV": {"O": -2.8}, "in_equilibrium_with": ["the phases into which the crystal would decompose, in its place", "elemental Sn", "solid SnO₂ from the Materials Project"]}, "unpaired_electrons": {"+2": 0, "0": 0, "-1": 1, "-2": 0}, "capture_of_a_carrier": {"charge_before": 1, "captures": "hole", "zero_phonon_line_eV": 2.17, "relaxation_energy_eV": 1.86, "mean_phonon_energy_meV": 41, "huang_rhys_factor": 45.6, "classical_barrier_to_nonradiative_capture_eV": 0.01, "emission_peak_if_radiative_eV": null, "emission_width_at_300_K_eV": null}}, "ground_state": {"method": "r²SCAN", "program": "our DFT code", "energy_above_hull_meV_per_atom": 97, "magnetic_order": "none"}, "notes_on_the_results": {"notes": ["Charges from +2 to −2 were calculated, in a supercell of 88 atoms whose images lie 10.6 Å apart. There, at one mean-value k-point, away from Γ, VASP relaxed eleven defect structures with PBEsol, and then, with r²SCAN, the best at each charge that the defect held. A relaxation stops, often at its first step in the second functional, once it is predicted to gain under 4 meV more in the first or 8 meV in the second, and that gain is counted. One that runs out of steps may have up to 50 meV left. The size correction (after Kumagai and Oba) uses a static permittivity of 11 to 68 by axis. Of three sites it is on the one that is lowest at a charge of +2, by 0.00 and 1.41 eV in PBEsol. Its other charges were started only there, and on another site its levels may differ. Of the four sites that O has, only three were calculated.", "Aligned by the mean electrostatic potential, HSE06's valence-band top lies 0.46 eV below r²SCAN's, and its conduction-band bottom 0.28 eV above r²SCAN's, whose gap is 3.42 eV with the supercell's settings. These values leave out spin–orbit coupling, which narrows the ground state's gap by 0.04 eV. Unless it is said below, a deep level stays put while those edges move, so its depth changes by that edge's shift.", "The level (+2/0) takes more than one electron at once (negative U), and there the charge +1 lies 0.26 eV higher.", "At a charge of +2, its nearest Si (at first 1.63 Å away) moves about 0.85 Å outwards. At a charge of 0, its nearest Si (at first 1.63 Å away) moves about 0.15 Å inwards. At a charge of −1, with one unpaired electron and 69% of the atoms' spin on two Sn, one Sn atom nearby moves 1.0 Å towards the site, and then has 1 O at 2.23 Å and 1 Si at 2.69 Å, while one other Sn atom moves 0.5 Å towards the site. At a charge of −2, its nearest Si (at first 1.63 Å away) moves about 0.25 Å inwards.", "These energies put the crystal 97 meV per atom above its competing phases of other formulas, so it is taken as level with them, which narrows the chemical potentials' range or fixes them.", "At a charge of +1 the defect can capture a hole from the valence-band top, which frees 2.17 eV. The atoms then move, by 7.7 amu^½ Å in mass-weighted distance, and give 1.86 eV to phonons, so the emission peaks at 0.31 eV. Of that relaxation, 0.44 eV is the correction for the cell's size, mostly for the ions' polarisation beyond it. The motion and its forces are only those within the cell. By the forces that set off that motion, the phonons' mean energy is 41 meV, and so the Huang–Rhys factor is 46. That makes the band 0.65 eV wide at half its height in the cold, and 0.80 eV at 300 K. The two states' parabolas cross 0.01 eV up, which is the classical barrier to capture without light. Any error in HSE06's gap passes into these energies. This capture is at the level (+2/+1), 2.17 eV above the valence-band top and 2.00 eV below the conduction-band bottom. That isn't among the levels above, since the state at a charge of +1 misses being stable by 0.26 eV where it comes nearest. In that state, with one unpaired electron and 49% of the atoms' spin on one Si and one Sn, its nearest Si (at first 1.63 Å away) moves about 0.05 Å outwards. Stiff modes rule the phonons' mean energy, so the Huang–Rhys factor is a lower bound. By these energies so much of what the capture frees goes to phonons that it would hardly give light, so its peak and width are only for information. The hole is taken from its band's edge, though by this method it first traps itself in this crystal, by 1.29 eV, which would lower the zero-phonon line by as much. In our tests in GaN, this method's emission peaks were 0.15 to 0.9 eV too low.", "O₂ is taken as no richer than at 1000 K and 1 bar, and all else is at 0 K. With the Fermi level less than 0.46 eV above the valence-band top its energy is below zero, so it would form until it had pushed the Fermi level back. No growth is in equilibrium with so unstable a crystal. Its own atoms' chemical potentials are on average 0.10 eV higher than those that are used, and one element's may be many times that, which would shift the formation energies, but not the levels.", "By this method, the last electron at a charge of −2 is bound hardly more deeply, if at all, than one that traps itself in the perfect crystal, which gains 1.31 eV with its self-interaction avoided. So it may belong or pass to the host, and that charge may not be stable. Only the nearest neighbours are listed, so longer bonds may be left out. HSE06 often makes so wide a gap too narrow, by a few tenths of an eV or, in the widest, by over 2 eV, so levels may lie further from one edge or both than is given, and one just inside the true gap may be missed. The edges' error also passes into the formation energies of charged states, and of those with a shallow or localised carrier."]}, "run_times": {"this_property": ["Our DFT code, r²SCAN single point (11 atoms, 75 k-points): 14 s on 4 vCPUs (Intel Xeon).", "Our DFT code, HSE06 single point (11 atoms, 36 k-points): 23 s on 16 vCPUs (AMD EPYC).", "Our DFT code, r²SCAN single point with band energies (11 atoms, 196 k-points, bands at 4 k-points): 20 s on 4 vCPUs (Intel Xeon).", "Our DFT code, r²SCAN DFPT Γ-point phonons, permittivity and Born charges with their ground state (11 atoms, 75 k-points, further k-points of its own for the field's response): 23 s on 16 vCPUs (AMD EPYC).", "pydefect, finite-size charge corrections, 16 runs: 2 to 4 s each on 4 vCPUs (AMD EPYC), summing to 45 s.", "Its runs, timed or not, include those on the perfect crystal, and any on an element, but not those behind its hull of competing phases."]}}